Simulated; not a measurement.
{"formula": "BaF2", "space_group": "P6_3/mmc", "property": "electronic permittivity and Born charges", "method": {"name": "HSE06 perturbation theory, with the ions held, on the structure from r²SCAN", "program": "dft", "known_error": "In our tests of HSE06 on 19 crystals without moments, the electronic permittivity was typically 2% from the measured one, and at worst 35% too low."}, "notes": ["The indices and the reflectance, at normal incidence, hold well below the gap and above the vibrations, and the polarisability is by Clausius and Mossotti's relation. A single permittivity is a mean over directions, and the single index and the reflectance follow from the mean electronic permittivity. The principal indices are listed lowest first, and the birefringence is their spread.", "Tensors have x along a and y in the plane of a and b, and a Born tensor is that of the atom at its site's listed position, with a row for each direction of the field. An element's sites are numbered in the structure's order.", "The remaining notes are on the crystal's structure and ground state.", "A real form can lie above another if it is made at high pressure or temperature. DFT can also misrank two forms, as r²SCAN puts rutile above anatase, and hcp Co above bcc.", "The gap of a halide in r²SCAN is typically 25 to 35% too narrow, by our tests."], "caution": "Some of these results are doubtful; see the notes after them.", "values": {"electronic_permittivity": 2.51, "refractive_index": 1.58, "principal_refractive_indices": [1.552, 1.598, 1.598], "birefringence": 0.046, "reflectance_below_the_gap": 0.051, "electronic_polarisability_Å3_per_formula_unit": 4.02, "electronic_permittivity_tensor": [[2.55, 0, 0], [0, 2.55, 0], [0, 0, 2.41]], "born_charges_e": [{"site": "Ba", "mean": 2.69, "tensor": [[2.89, 0, 0], [0, 2.89, 0], [0, 0, 2.3]]}, {"site": "F1", "mean": -1.32, "tensor": [[-1.39, 0, 0], [0, -1.39, 0], [0, 0, -1.17]]}, {"site": "F2", "mean": -1.37, "tensor": [[-1.49, 0, 0], [0, -1.49, 0], [0, 0, -1.13]]}]}, "measured": ["Measured on BaF2 (fluorite, Fm-3m): electronic permittivity 2.157 (80 K).", "Measured on BaF2 (Fm-3m): electronic permittivity 2.09.", "Measured on BaF2 (cubic, Fm-3m): refractive index 1.4744 (single crystal, at 589 nm, 298 K).", "Measured on BaF2 (Fm-3m): refractive index 1.45 (infrared window).", "Measured on BaF2 (Fm-3m): refractive index 1.46 (infrared optical material)."], "structure": {"cell": {"a": 4.403, "c": 6.009}, "sites": [["Ba", "2c", "1/3", "2/3", 0.25], ["F", "2a", 0, 0, 0], ["F", "2d", "1/3", "2/3", 0.75]], "relaxed_in": "r²SCAN", "starting_structure": "a calculated one from the Materials Project"}, "ground_state": {"method": "r²SCAN", "program": "dft", "energy_above_hull_meV_per_atom": 95, "magnetic_order": "none"}, "notes_on_the_results": {"notes": ["The structure's stability wasn't tested in HSE06. In r²SCAN a vibration at Γ is imaginary, at 38i cm⁻¹.", "The remaining notes are on the crystal's structure and ground state.", "The crystal lies 95 meV per atom above another structure of this formula, a measured one (COD 9009004) in space group Fm-3m."]}, "run_times": {"this_property": ["HSE06 single point (6 atoms, 48 k-points): 4 s on 16 vCPUs (AMD EPYC).", "HSE06 DFPT permittivity and Born charges with their ground state (6 atoms, 48 k-points, further k-points of its own for the field's response): 17 s on 16 vCPUs (Intel Xeon).", "Together these used 5.6 vCPU-minutes."]}}